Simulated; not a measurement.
{"formula": "PrO", "space_group": "Fm-3m", "property": "surface energy and work function", "of": {"face": "(1 1 1)", "termination": "half a plane of Pr, with O at 1.47 Å beneath it as cut"}, "method": {"name": "r²SCAN on a slab", "program": "our DFT code", "known_error": "In our r²SCAN tests, work functions were 0.2 eV too low on average and up to 0.7 (37 faces of 16 crystals), and five elements' mean surface energies within 21% of measurement; compounds' are untested."}, "notes": ["The surface stress is rough: in our test on one face of a metal, it went from 0.8 to 1.9 N/m with the mesh and the thickness.", "The cut leaves half of one plane on each side, and a face that ends in a whole plane can have very different values.", "The cut breaks 26.8 Pr–O (2.54 Å) bonds per nm², for the two new faces together.", "The slab is bare and stoichiometric. A learned potential (PET-OMat) chose its cut and starting positions, from which r²SCAN relaxed it. A reconstruction may have been missed, and no other thickness was tried.", "The remaining notes are on the crystal's structure and ground state.", "Pr is calculated as trivalent, with its 4f electrons held in the core, so their moment and levels are left out. Its PAW file is pslibrary's, regenerated with an added f projector that was set by agreement with VASP."], "caution": "Some of these results are doubtful; see the notes after them.", "values": {"surface_energy_J_per_m2": 1.42, "work_function_eV": 3.32, "tensile_surface_stress_averaged_over_directions_N_per_m": 0.0, "outer_atoms_move_out_from_slab_middle_A": {"Pr": -0.2}}, "structure": {"cell": {"a": 5.088}, "sites": [["Pr", "4a", 0, 0, 0], ["O", "4b", 0.5, 0.5, 0.5]], "relaxed_in": "r²SCAN", "starting_structure": "a calculated one from the Materials Project", "slab": {"atoms": 20, "thickness_A": 14.7, "surface_cell": {"a": 3.6, "b": 6.23, "gamma": 90.0}}}, "ground_state": {"method": "r²SCAN", "program": "our DFT code", "energy_above_hull_meV_per_atom": 56, "magnetic_order_without_4f_moments": "none"}, "notes_on_the_results": {"notes": ["Those differ slightly, which adds to the error of any difference between the runs, and can by itself fail a check.", "Another cut of this face gives 1.15 J/m², as the mean of its two sides."]}, "run_times": {"this_property": ["The learned potential PET-OMat, first guess at the structure, which DFT may not use (2 atoms): 7 s on 4 vCPUs (Intel Xeon).", "The learned potential PET-OMat, screening and relaxations of candidate slabs, 3 runs (at most 112 atoms): from 14 s (1 face) to 71 s (7 faces) on 16 vCPUs (AMD EPYC), summing to 1.7 min.", "Our DFT code, r²SCAN relaxation in a fixed cell, 5 runs (cell with vacuum): from 12 s (10 atoms, 121 k-points, 5 steps) to 2.0 min (36 atoms, 48 k-points, 7 steps) on 16 vCPUs (Intel Xeon), summing to 3.5 min.", "Our DFT code, r²SCAN single point (12 atoms, 256 k-points, cell with vacuum): 73 s on 4 vCPUs (Intel Xeon).", "Our DFT code, r²SCAN single point, 6 runs: from 21 s (2 atoms, 5,888 k-points) to 1.7 min (4 atoms, 3,312 k-points) on 4 vCPUs (Intel Xeon), summing to 5.4 min.", "Our DFT code, r²SCAN single point, 3 runs (cell with vacuum): from 22 s (18 atoms, 176 k-points) to 56 s (36 atoms, 88 k-points) on 16 vCPUs (Intel Xeon), summing to 1.9 min.", "Together these used 2.4 vCPU-hours.", "These runs were for 5 cuts of its faces together."]}}